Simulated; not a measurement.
{"formula": "Ca4MgF10", "space_group": "I4/m", "property": "Bader charges", "method": {"name": "r²SCAN, with Bader's analysis of the density", "program": "our DFT code", "known_error": "In our tests on over 100 crystals, our DFT code's and VASP's mean charges of an element differed by 0.01 e in the median, and by about 0.3 e at most, in perchlorates, where our DFT code's match a calculation with all the electrons."}, "notes": ["A Bader charge is not an oxidation state: in a salt it's usually smaller, and in an alloy it also counts how the atoms share the space.", "Our own script averages the atoms' charges, and gives any maximum of the density on a bond between two like atoms of a non-metal or metalloid to those atoms.", "The remaining notes are on the crystal's structure and ground state.", "The gap of a halide in r²SCAN is typically 25 to 35% too narrow, by our tests."], "structure": {"cell": {"a": 8.444, "c": 5.347}, "sites": [["Ca", "8h", 0.2028, 0.3992, 0], ["Mg", "2a", 0, 0, 0], ["F", "4d", 0, 0.5, 0.25], ["F", "16i", 0.0969, 0.1913, 0.2391]], "relaxed_in": "r²SCAN", "starting_structure": "a calculated one from the Alexandria database"}, "values": {"mean_charges_e": {"Ca": 1.69, "Mg": 1.82, "F": -0.86}, "mean_basin_volumes_Å3": {"Ca": 11.1, "Mg": 5.2, "F": 14.1}}, "ground_state": {"method": "r²SCAN", "program": "our DFT code", "energy_above_hull_meV_per_atom": 55, "magnetic_order": "none"}, "run_times": {"this_property": ["Our DFT code, r²SCAN single point with Bader charges (15 atoms, 256 k-points): 14 s on 4 vCPUs (AMD EPYC)."]}}